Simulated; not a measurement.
{"formula": "LaSc3(BO3)4", "space_group": "C2/c", "property": "refractive index and optical absorption", "method": {"name": "r²SCAN by independent particles, moved to HSE06's gap, without excitons, local fields, phonons or spin–orbit coupling", "program": "dft", "known_error": "In our tests on 54 crystals with direct gaps over 1.2 eV, it missed the refractive index measured below the gap by 3% on average, while Abbe numbers were about a quarter too high, and absorption near the edge was often only half the measured."}, "notes": ["r²SCAN misplaces the f levels of La, so the transitions from or to them are unreliable.", "The onsets share the error of HSE06's gap. In our tests on 19 crystals other than halides to which it gave over 6 eV, HSE06 missed the measured gap, mostly an edge of absorption, by 0.65 eV on average, and was usually too narrow.", "The remaining notes are on the crystal's structure and ground state.", "The gap in r²SCAN is typically 20 to 30% too narrow, by our tests."], "structure": {"cell": {"a": 7.732, "b": 9.886, "c": 12.071, "beta": 105.32}, "sites": [["La", "4e", 0, 0.0372, 0.25], ["Sc", "4e", 0, 0.575, 0.25], ["Sc", "8f", 0.0487, 0.2509, 0.5258], ["B", "8f", 0.2014, 0.3056, 0.2258], ["B", "8f", 0.246, 0.025, 0.0002], ["O", "8f", 0.0684, 0.24, 0.1468], ["O", "8f", 0.0994, 0.0922, 0.9334], ["O", "8f", 0.11, 0.4063, 0.9313], ["O", "8f", 0.1634, 0.2717, 0.7061], ["O", "8f", 0.2025, 0.4428, 0.2417], ["O", "8f", 0.245, 0.1145, 0.4935]], "relaxed_in": "r²SCAN", "starting_structure": "a measured one from the Crystallography Open Database"}, "values": {"refractive_index_at_long_wavelengths": 1.8, "electronic_permittivity": 3.22, "refractive_index_at_589_nm": 1.82, "refractive_index_at_589_nm_by_polarisation": {"at 31° from c": 1.77, "along b": 1.84, "at 46° from a": 1.84}, "birefringence_at_long_wavelengths": 0.071, "birefringence_at_589_nm": 0.074, "abbe_number": 53, "onset_of_direct_absorption_at_1_per_μm_eV": 6.65, "onset_above_band_gap_eV": 0.21, "onset_of_direct_absorption_at_10_per_μm_eV": 6.88, "direct_absorption_at_589_nm_per_μm": 0, "efficiency_of_an_ideal_solar_cell_0.5_μm_thick_by_direct_absorption_percent": 0.0}, "measured": ["Measured on LaSc3(BO3)4 (phase not stated): refractive index 1.828 (single crystal, at 1000 nm, along x).", "Measured on LaSc3(BO3)4 (phase not stated): refractive index 1.8272 (single crystal, at 1000 nm, along y)."], "ground_state": {"method": "r²SCAN", "program": "dft", "energy_above_hull_meV_per_atom": 0, "magnetic_order": "none"}, "notes_on_the_results": {"notes": ["Every transition is moved up by 1.50 eV, which makes the least direct gap 6.53 eV, as in HSE06. The band gap in HSE06 is 6.44 eV, and without phonons nothing is absorbed between the two.", "The transition across r²SCAN's least direct gap, at Γ, is weak: its Kane energy 2|p|²/m is 0.01 eV, as a mean over polarisations. That is summed over the 3 transitions within about 0.03 eV of the lowest. The first transition at that point whose mean Kane energy is 1 eV or more lies 1.26 eV higher.", "Some polarisation reaches 1 per μm at 6.61 eV, and at 6.74 eV all of them do, a spread of 0.13 eV. The first polarisation lies along b and the last at 37° from c, 90° apart.", "Up to 14 eV, the mean ε₂, smoothed, has peaks of 3.8 at 8.2 eV and 4.7 at 10.5 eV.", "The remaining notes are on the crystal's structure and ground state.", "The crystal's relaxation began in space group Cc with 40 atoms in the primitive cell, and ended within 0.03 Å of the higher symmetry of space group C2/c."]}, "run_times": {"this_property": ["HSE06 single point with band energies (40 atoms, 12 k-points, bands at 5 k-points): 66 s on 16 vCPUs (AMD EPYC).", "r²SCAN single point with independent-particle optics, 2 runs (40 atoms, 45 k-points): 34 s (1 k-point for the optics, 122 empty bands) and 16 min (158 empty bands) on 16 vCPUs (AMD EPYC).", "Together these used 4.7 vCPU-hours."]}}